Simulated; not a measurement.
{"series": "Crystals in P6_3/mmc with 2+2 Ti and 6+6 X in the primitive cell: Hall coefficients", "what_changes": "the element X, and at times its site or the structure's type", "about": "These values are gathered from the members' own records, and the series may have further members that aren't given here. A pair of members is compared in the methods that have both. The methods disagree on it if two put it in opposite orders, each by more than any stated margin, and it's otherwise too close to tell if one is within that margin. Signs are counted likewise. A percentage is null where the mean size is within the margin. Agreement between methods doesn't show that they're right.", "quantities": [{"quantity": "the mean weak-field Hall coefficient at 295 K, for equal mean free paths, in 1e-10 m³/C", "methods_and_checks": ["Plane-wave PAW DFT, on perfect crystals at zero pressure, some of which may really be disordered, or stable only at another pressure or temperature. The main method is r²SCAN. Every method takes the main one's 0 K lattice. The transport is semiclassical, and the scattering isn't calculated: all states are assumed to have equal paths. The mean is a third of the Hall tensor's trace, and is negative for electrons. Our Hall coefficients missed their lab check, which was fixed beforehand for equal paths. In 15 nonmagnetic compounds at room temperature, two of them silicides and none an aluminide, the main method's differed from the measured ones by a median 59%, with one sign wrong, and 5 of 14 elements' signs were wrong too. For equal times the compounds' differed by 57%, with no sign wrong. With the phonons' own scattering they differed by 39%, with no sign wrong, in the 14 that gave a value. Most of the measurements are of films or were read off figures, and three doubtful ones were left out. Other studies of three of our worst misses, which we looked for only afterwards, differ from those used by up to tenfold and lie nearer to ours, so these figures may overstate our errors up to twofold."], "members": [{"member": "TiNi3 (P6_3/mmc)", "note": "For a field along at least one axis, the Hall coefficient's sign depends on the scattering. In r²SCAN its bands' parts of the mean Hall coefficient for equal paths nearly cancel, so unequal scattering could change even its sign.", "r²SCAN": 4.38, "PBEsol": 4.18, "LAK": 6.38, "HSE06": 2.1}, {"member": "TiPd3 (P6_3/mmc)", "r²SCAN": 6.52, "PBEsol": 5.8, "LAK": 6.42, "HSE06": 8.44, "r²SCAN with spin–orbit coupling": 6.81}, {"member": "TiPt3 (P6_3/mmc)", "r²SCAN": 28.6, "PBEsol": 20.8, "LAK": 35.1, "HSE06": 20.9, "r²SCAN with spin–orbit coupling": 24.8}], "agreement": {"margin": 0.05, "all methods": {"on_each_member's_sign": {"agree": 3, "disagree": 0}, "on_each_pair's_order": {"agree": 2, "disagree": 0, "too_close_to_tell": 1}}, "PBEsol against r²SCAN": {"on_each_member's_sign": {"agree": 3, "disagree": 0}, "on_each_pair's_order": {"agree": 3, "disagree": 0}, "mean_difference": -2.91, "mean_absolute_difference_as_percent_of_the_mean_size": 22.1, "mean_absolute_difference_in_changes_between_members_as_percent_of_their_mean_size": 31.4}, "LAK against r²SCAN": {"on_each_member's_sign": {"agree": 3, "disagree": 0}, "on_each_pair's_order": {"agree": 2, "disagree": 0, "too_close_to_tell": 1}, "mean_difference": 2.8, "mean_absolute_difference_as_percent_of_the_mean_size": 21.8, "mean_absolute_difference_in_changes_between_members_as_percent_of_their_mean_size": 27.3}, "HSE06 against r²SCAN": {"on_each_member's_sign": {"agree": 3, "disagree": 0}, "on_each_pair's_order": {"agree": 3, "disagree": 0}, "mean_difference": -2.69, "mean_absolute_difference_as_percent_of_the_mean_size": 30.1, "mean_absolute_difference_in_changes_between_members_as_percent_of_their_mean_size": 39.7}, "r²SCAN with spin–orbit coupling against r²SCAN": {"on_each_member's_sign": {"agree": 2, "disagree": 0}, "on_each_pair's_order": {"agree": 1, "disagree": 0}, "mean_difference": -1.76, "mean_absolute_difference_as_percent_of_the_mean_size": 11.6, "mean_absolute_difference_in_changes_between_members_as_percent_of_their_mean_size": 18.5}}}, {"quantity": "the mean weak-field Hall coefficient at 295 K, for equal relaxation times, in 1e-10 m³/C", "methods_and_checks": ["Plane-wave PAW DFT, on perfect crystals at zero pressure, some of which may really be disordered, or stable only at another pressure or temperature. The main method is r²SCAN. Every method takes the main one's 0 K lattice. The transport is semiclassical, and the scattering isn't calculated: all states are assumed to have equal times. The mean is a third of the Hall tensor's trace, and is negative for electrons. Our Hall coefficients missed their lab check, which was fixed beforehand for equal paths. In 15 nonmagnetic compounds at room temperature, two of them silicides and none an aluminide, the main method's differed from the measured ones by a median 59%, with one sign wrong, and 5 of 14 elements' signs were wrong too. For equal times the compounds' differed by 57%, with no sign wrong. With the phonons' own scattering they differed by 39%, with no sign wrong, in the 14 that gave a value. Most of the measurements are of films or were read off figures, and three doubtful ones were left out. Other studies of three of our worst misses, which we looked for only afterwards, differ from those used by up to tenfold and lie nearer to ours, so these figures may overstate our errors up to twofold."], "members": [{"member": "TiNi3 (P6_3/mmc)", "note": "For a field along at least one axis, the Hall coefficient's sign depends on the scattering. In r²SCAN its bands' parts of the mean Hall coefficient for equal paths nearly cancel, so unequal scattering could change even its sign.", "r²SCAN": 34.5, "PBEsol": 32.6, "LAK": 47.1, "HSE06": 22.2}, {"member": "TiPd3 (P6_3/mmc)", "r²SCAN": 29.8, "PBEsol": 35.2, "LAK": 25.0, "HSE06": 26.3, "r²SCAN with spin–orbit coupling": 30.3}, {"member": "TiPt3 (P6_3/mmc)", "r²SCAN": 107.0, "PBEsol": 102.0, "LAK": 98.9, "HSE06": 162.0, "r²SCAN with spin–orbit coupling": 107.0}], "agreement": {"margin": 0.05, "all methods": {"on_each_member's_sign": {"agree": 3, "disagree": 0}, "on_each_pair's_order": {"agree": 2, "disagree": 1}}, "PBEsol against r²SCAN": {"on_each_member's_sign": {"agree": 3, "disagree": 0}, "on_each_pair's_order": {"agree": 2, "disagree": 1}, "mean_difference": -0.5, "mean_absolute_difference_as_percent_of_the_mean_size": 7.2, "mean_absolute_difference_in_changes_between_members_as_percent_of_their_mean_size": 13.5}, "LAK against r²SCAN": {"on_each_member's_sign": {"agree": 3, "disagree": 0}, "on_each_pair's_order": {"agree": 3, "disagree": 0}, "mean_difference": -0.1, "mean_absolute_difference_as_percent_of_the_mean_size": 14.9, "mean_absolute_difference_in_changes_between_members_as_percent_of_their_mean_size": 26.8}, "HSE06 against r²SCAN": {"on_each_member's_sign": {"agree": 3, "disagree": 0}, "on_each_pair's_order": {"agree": 2, "disagree": 1}, "mean_difference": 13.1, "mean_absolute_difference_as_percent_of_the_mean_size": 41.3, "mean_absolute_difference_in_changes_between_members_as_percent_of_their_mean_size": 87.2}, "r²SCAN with spin–orbit coupling against r²SCAN": {"on_each_member's_sign": {"agree": 2, "disagree": 0}, "on_each_pair's_order": {"agree": 1, "disagree": 0}, "mean_difference": 0.25, "mean_absolute_difference_as_percent_of_the_mean_size": 0.4, "mean_absolute_difference_in_changes_between_members_as_percent_of_their_mean_size": 0.6}}}, {"quantity": "the transverse magnetoresistance at 295 K, in 10 T and for a path of 10 nm, in %", "methods_and_checks": ["Plane-wave PAW DFT, on perfect crystals at zero pressure, some of which may really be disordered, or stable only at another pressure or temperature. The main method is r²SCAN. Every method takes the main one's 0 K lattice. The transport is semiclassical, and the scattering isn't calculated: all states are assumed to have equal paths. It's a mean over three axes at right angles, and has no lab check."], "members": [{"member": "TiNi3 (P6_3/mmc)", "r²SCAN": 0.82, "PBEsol": 0.81, "LAK": 0.92, "HSE06": 0.64}, {"member": "TiPd3 (P6_3/mmc)", "r²SCAN": 0.72, "PBEsol": 0.86, "LAK": 0.65, "HSE06": 0.58, "r²SCAN with spin–orbit coupling": 0.75}, {"member": "TiPt3 (P6_3/mmc)", "r²SCAN": 3.3, "PBEsol": 4.1, "LAK": 3.2, "HSE06": 2.7, "r²SCAN with spin–orbit coupling": 2.9}], "agreement": {"margin": 0.01, "all methods": {"on_each_member's_sign": {"agree": 3, "disagree": 0}, "on_each_pair's_order": {"agree": 2, "disagree": 1}}, "PBEsol against r²SCAN": {"on_each_member's_sign": {"agree": 3, "disagree": 0}, "on_each_pair's_order": {"agree": 2, "disagree": 1}, "mean_difference": 0.31, "mean_absolute_difference_as_percent_of_the_mean_size": 19.6, "mean_absolute_difference_in_changes_between_members_as_percent_of_their_mean_size": 31.4}, "LAK against r²SCAN": {"on_each_member's_sign": {"agree": 3, "disagree": 0}, "on_each_pair's_order": {"agree": 3, "disagree": 0}, "mean_difference": -0.0233, "mean_absolute_difference_as_percent_of_the_mean_size": 5.6, "mean_absolute_difference_in_changes_between_members_as_percent_of_their_mean_size": 7.8}, "HSE06 against r²SCAN": {"on_each_member's_sign": {"agree": 3, "disagree": 0}, "on_each_pair's_order": {"agree": 3, "disagree": 0}, "mean_difference": -0.307, "mean_absolute_difference_as_percent_of_the_mean_size": 19.0, "mean_absolute_difference_in_changes_between_members_as_percent_of_their_mean_size": 17.8}, "r²SCAN with spin–orbit coupling against r²SCAN": {"on_each_member's_sign": {"agree": 2, "disagree": 0}, "on_each_pair's_order": {"agree": 1, "disagree": 0}, "mean_difference": -0.185, "mean_absolute_difference_as_percent_of_the_mean_size": 10.7, "mean_absolute_difference_in_changes_between_members_as_percent_of_their_mean_size": 16.7}}}]}